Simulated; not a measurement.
{"series": "On MnCl₂(10-14), one Mn atom takes one hfac after another", "what_changes": "their number", "about": "These values are gathered from the members' own records, and the series may have further members that aren't given here. A pair of members is compared in the methods that have both. The methods disagree on it if two put it in opposite orders, each by more than any stated margin, and it's otherwise too close to tell if one is within that margin. Signs are counted likewise. A percentage is null where the mean size is within the margin. Agreement between methods doesn't show that they're right.", "quantities": [{"quantity": "the energy to take up the last ligand from its acid, in eV", "methods_and_checks": ["A model of a step in thermal atomic layer etching. Materials and reagents are varied systematically, so this pair needn't be a known or workable etch. Each value is the energy of its equation's right side less the left, so a large positive one is a very unfavourable step. What isn't in square brackets is a gas. Each gas is the one written molecule, though some would condense or form dimers, as those of Al and Ga do strongly. Plane-wave PAW DFT, with no zero-point terms. Learned potentials proposed the structures, r²SCAN+rVV10 converged them, and any other method is a single point on those. RPBE has no dispersion term, so can put a state that dispersion binds, as it does a large adsorbed molecule, far too high. This sort missed our check against the temperatures at which chlorosilanes and TiCl₄ begin to etch fluoride powders, which tests only an order. Over 17 cases, the energy of an atom's whole removal from one flat face in r²SCAN+rVV10 put 28 of 38 like pairs (74%) in the measured order, where the mark was 75% and chance gives 50%. Those cases rest on seven slabs, and no other ligand or sort of surface was tested. With two or more ligands on the atom, one search alone can miss a far lower form. "], "members": [{"member": "1", "note": "[surface] + Hhfac → [Mn with 1 hfac] + HCl. hfac is hexafluoroacetylacetonate.", "r²SCAN+rVV10": 0.27, "HSE06-D3(BJ)": 0.44, "rev-vdW-DF2": 0.38, "RPBE": 0.91, "ωB97M-V": 0.25}, {"member": "2", "note": "[Mn with 1 hfac] + Hhfac → [Mn with 2 hfac] + HCl. hfac is hexafluoroacetylacetonate.", "r²SCAN+rVV10": -0.08, "HSE06-D3(BJ)": 0.17, "rev-vdW-DF2": 0.05, "RPBE": 0.77, "ωB97M-V": -0.04}], "agreement": {"margin": 0.03, "all methods but RPBE": {"on_each_member's_sign": {"agree": 1, "disagree": 1}, "on_each_pair's_order": {"agree": 1, "disagree": 0}}, "all methods": {"on_each_member's_sign": {"agree": 1, "disagree": 1}, "on_each_pair's_order": {"agree": 1, "disagree": 0}}, "HSE06-D3(BJ) against r²SCAN+rVV10": {"on_each_member's_sign": {"agree": 1, "disagree": 1}, "on_each_pair's_order": {"agree": 1, "disagree": 0}, "mean_difference": 0.21, "mean_absolute_difference_as_percent_of_the_mean_size": 120.0, "mean_absolute_difference_in_changes_between_members_as_percent_of_their_mean_size": 22.9}, "rev-vdW-DF2 against r²SCAN+rVV10": {"on_each_member's_sign": {"agree": 1, "disagree": 1}, "on_each_pair's_order": {"agree": 1, "disagree": 0}, "mean_difference": 0.12, "mean_absolute_difference_as_percent_of_the_mean_size": 68.6, "mean_absolute_difference_in_changes_between_members_as_percent_of_their_mean_size": 5.7}, "ωB97M-V against r²SCAN+rVV10": {"on_each_member's_sign": {"agree": 2, "disagree": 0}, "on_each_pair's_order": {"agree": 1, "disagree": 0}, "mean_difference": 0.01, "mean_absolute_difference_as_percent_of_the_mean_size": 17.1, "mean_absolute_difference_in_changes_between_members_as_percent_of_their_mean_size": 17.1}, "RPBE against r²SCAN+rVV10": {"on_each_member's_sign": {"agree": 1, "disagree": 1}, "on_each_pair's_order": {"agree": 1, "disagree": 0}, "mean_difference": 0.745, "mean_absolute_difference_as_percent_of_the_mean_size": 425.7, "mean_absolute_difference_in_changes_between_members_as_percent_of_their_mean_size": 60.0}}}, {"quantity": "the energy for the atom to leave with its ligands, in eV", "methods_and_checks": ["A model of a step in thermal atomic layer etching. Materials and reagents are varied systematically, so this pair needn't be a known or workable etch. Each value is the energy of its equation's right side less the left, so a large positive one is a very unfavourable step. What isn't in square brackets is a gas. Each gas is the one written molecule, though some would condense or form dimers, as those of Al and Ga do strongly. Plane-wave PAW DFT, with no zero-point terms. Learned potentials proposed the structures, r²SCAN+rVV10 converged them, and any other method is a single point on those. RPBE has no dispersion term, so can put a state that dispersion binds, as it does a large adsorbed molecule, far too high. This sort missed our check against the temperatures at which chlorosilanes and TiCl₄ begin to etch fluoride powders, which tests only an order. Over 17 cases, the energy of an atom's whole removal from one flat face in r²SCAN+rVV10 put 28 of 38 like pairs (74%) in the measured order, where the mark was 75% and chance gives 50%. Those cases rest on seven slabs, and no other ligand or sort of surface was tested. With two or more ligands on the atom, one search alone can miss a far lower form. "], "members": [{"member": "1", "note": "[Mn with 1 hfac] → [vacancy] + MnCl(hfac).", "r²SCAN+rVV10": 2.36, "HSE06-D3(BJ)": 2.42, "rev-vdW-DF2": 1.82, "RPBE": 0.18, "ωB97M-V": 2.6}, {"member": "2", "note": "[Mn with 2 hfac] → [vacancy] + Mn(hfac)₂.", "r²SCAN+rVV10": 2.15, "HSE06-D3(BJ)": 2.01, "rev-vdW-DF2": 1.55, "RPBE": -0.65, "ωB97M-V": 2.33}], "agreement": {"margin": 0.03, "all methods but RPBE": {"on_each_member's_sign": {"agree": 2, "disagree": 0}, "on_each_pair's_order": {"agree": 1, "disagree": 0}}, "all methods": {"on_each_member's_sign": {"agree": 1, "disagree": 1}, "on_each_pair's_order": {"agree": 1, "disagree": 0}}, "HSE06-D3(BJ) against r²SCAN+rVV10": {"on_each_member's_sign": {"agree": 2, "disagree": 0}, "on_each_pair's_order": {"agree": 1, "disagree": 0}, "mean_difference": -0.04, "mean_absolute_difference_as_percent_of_the_mean_size": 4.4, "mean_absolute_difference_in_changes_between_members_as_percent_of_their_mean_size": 95.2}, "rev-vdW-DF2 against r²SCAN+rVV10": {"on_each_member's_sign": {"agree": 2, "disagree": 0}, "on_each_pair's_order": {"agree": 1, "disagree": 0}, "mean_difference": -0.57, "mean_absolute_difference_as_percent_of_the_mean_size": 25.3, "mean_absolute_difference_in_changes_between_members_as_percent_of_their_mean_size": 28.6}, "ωB97M-V against r²SCAN+rVV10": {"on_each_member's_sign": {"agree": 2, "disagree": 0}, "on_each_pair's_order": {"agree": 1, "disagree": 0}, "mean_difference": 0.21, "mean_absolute_difference_as_percent_of_the_mean_size": 9.3, "mean_absolute_difference_in_changes_between_members_as_percent_of_their_mean_size": 28.6}, "RPBE against r²SCAN+rVV10": {"on_each_member's_sign": {"agree": 1, "disagree": 1}, "on_each_pair's_order": {"agree": 1, "disagree": 0}, "mean_difference": -2.49, "mean_absolute_difference_as_percent_of_the_mean_size": 110.4, "mean_absolute_difference_in_changes_between_members_as_percent_of_their_mean_size": 295.2}}}, {"quantity": "the energy of the whole removal from this site, in eV", "methods_and_checks": ["A model of a step in thermal atomic layer etching. Materials and reagents are varied systematically, so this pair needn't be a known or workable etch. Each value is the energy of its equation's right side less the left, so a large positive one is a very unfavourable step. What isn't in square brackets is a gas. Each gas is the one written molecule, though some would condense or form dimers, as those of Al and Ga do strongly. Plane-wave PAW DFT, with no zero-point terms. Learned potentials proposed the structures, r²SCAN+rVV10 converged them, and any other method is a single point on those. RPBE has no dispersion term, so can put a state that dispersion binds, as it does a large adsorbed molecule, far too high. This sort missed our check against the temperatures at which chlorosilanes and TiCl₄ begin to etch fluoride powders, which tests only an order. Over 17 cases, the energy of an atom's whole removal from one flat face in r²SCAN+rVV10 put 28 of 38 like pairs (74%) in the measured order, where the mark was 75% and chance gives 50%. Those cases rest on seven slabs, and no other ligand or sort of surface was tested. With two or more ligands on the atom, one search alone can miss a far lower form. "], "members": [{"member": "1", "note": "[surface] + Hhfac → [vacancy] + MnCl(hfac) + HCl.", "r²SCAN+rVV10": 2.63, "HSE06-D3(BJ)": 2.86, "rev-vdW-DF2": 2.2, "RPBE": 1.09, "ωB97M-V": 2.85}, {"member": "2", "note": "[surface] + 2 Hhfac → [vacancy] + Mn(hfac)₂ + 2 HCl.", "r²SCAN+rVV10": 2.35, "HSE06-D3(BJ)": 2.63, "rev-vdW-DF2": 1.98, "RPBE": 1.03, "ωB97M-V": 2.54}], "agreement": {"margin": 0.03, "all methods but RPBE": {"on_each_member's_sign": {"agree": 2, "disagree": 0}, "on_each_pair's_order": {"agree": 1, "disagree": 0}}, "all methods": {"on_each_member's_sign": {"agree": 2, "disagree": 0}, "on_each_pair's_order": {"agree": 1, "disagree": 0}}, "HSE06-D3(BJ) against r²SCAN+rVV10": {"on_each_member's_sign": {"agree": 2, "disagree": 0}, "on_each_pair's_order": {"agree": 1, "disagree": 0}, "mean_difference": 0.255, "mean_absolute_difference_as_percent_of_the_mean_size": 10.2, "mean_absolute_difference_in_changes_between_members_as_percent_of_their_mean_size": 17.9}, "rev-vdW-DF2 against r²SCAN+rVV10": {"on_each_member's_sign": {"agree": 2, "disagree": 0}, "on_each_pair's_order": {"agree": 1, "disagree": 0}, "mean_difference": -0.4, "mean_absolute_difference_as_percent_of_the_mean_size": 16.1, "mean_absolute_difference_in_changes_between_members_as_percent_of_their_mean_size": 21.4}, "ωB97M-V against r²SCAN+rVV10": {"on_each_member's_sign": {"agree": 2, "disagree": 0}, "on_each_pair's_order": {"agree": 1, "disagree": 0}, "mean_difference": 0.205, "mean_absolute_difference_as_percent_of_the_mean_size": 8.2, "mean_absolute_difference_in_changes_between_members_as_percent_of_their_mean_size": 10.7}, "RPBE against r²SCAN+rVV10": {"on_each_member's_sign": {"agree": 2, "disagree": 0}, "on_each_pair's_order": {"agree": 1, "disagree": 0}, "mean_difference": -1.43, "mean_absolute_difference_as_percent_of_the_mean_size": 57.4, "mean_absolute_difference_in_changes_between_members_as_percent_of_their_mean_size": 78.6}}}, {"quantity": "the energy of the whole removal from the bulk crystal, in eV", "methods_and_checks": ["A model of a step in thermal atomic layer etching. Materials and reagents are varied systematically, so this pair needn't be a known or workable etch. Each value is the energy of its equation's right side less the left, so a large positive one is a very unfavourable step. What isn't in square brackets is a gas. Each gas is the one written molecule, though some would condense or form dimers, as those of Al and Ga do strongly. Plane-wave PAW DFT, with no zero-point terms. Learned potentials proposed the structures, r²SCAN+rVV10 converged them, and any other method is a single point on those. RPBE has no dispersion term, so can put a state that dispersion binds, as it does a large adsorbed molecule, far too high. This sort missed our check against the temperatures at which chlorosilanes and TiCl₄ begin to etch fluoride powders, which tests only an order. Over 17 cases, the energy of an atom's whole removal from one flat face in r²SCAN+rVV10 put 28 of 38 like pairs (74%) in the measured order, where the mark was 75% and chance gives 50%. Those cases rest on seven slabs, and no other ligand or sort of surface was tested. With two or more ligands on the atom, one search alone can miss a far lower form. "], "members": [{"member": "1", "note": "[Mn's share of the crystal] + Hhfac → MnCl(hfac) + HCl.", "r²SCAN+rVV10": 2.11, "HSE06-D3(BJ)": 2.26, "rev-vdW-DF2": 1.79, "RPBE": 0.89, "ωB97M-V": 2.23}, {"member": "2", "note": "[Mn's share of the crystal] + 2 Hhfac → Mn(hfac)₂ + 2 HCl.", "r²SCAN+rVV10": 1.83, "HSE06-D3(BJ)": 2.03, "rev-vdW-DF2": 1.57, "RPBE": 0.82, "ωB97M-V": 1.92}], "agreement": {"margin": 0.03, "all methods but RPBE": {"on_each_member's_sign": {"agree": 2, "disagree": 0}, "on_each_pair's_order": {"agree": 1, "disagree": 0}}, "all methods": {"on_each_member's_sign": {"agree": 2, "disagree": 0}, "on_each_pair's_order": {"agree": 1, "disagree": 0}}, "HSE06-D3(BJ) against r²SCAN+rVV10": {"on_each_member's_sign": {"agree": 2, "disagree": 0}, "on_each_pair's_order": {"agree": 1, "disagree": 0}, "mean_difference": 0.175, "mean_absolute_difference_as_percent_of_the_mean_size": 8.9, "mean_absolute_difference_in_changes_between_members_as_percent_of_their_mean_size": 17.9}, "rev-vdW-DF2 against r²SCAN+rVV10": {"on_each_member's_sign": {"agree": 2, "disagree": 0}, "on_each_pair's_order": {"agree": 1, "disagree": 0}, "mean_difference": -0.29, "mean_absolute_difference_as_percent_of_the_mean_size": 14.7, "mean_absolute_difference_in_changes_between_members_as_percent_of_their_mean_size": 21.4}, "ωB97M-V against r²SCAN+rVV10": {"on_each_member's_sign": {"agree": 2, "disagree": 0}, "on_each_pair's_order": {"agree": 1, "disagree": 0}, "mean_difference": 0.105, "mean_absolute_difference_as_percent_of_the_mean_size": 5.3, "mean_absolute_difference_in_changes_between_members_as_percent_of_their_mean_size": 10.7}, "RPBE against r²SCAN+rVV10": {"on_each_member's_sign": {"agree": 2, "disagree": 0}, "on_each_pair's_order": {"agree": 1, "disagree": 0}, "mean_difference": -1.11, "mean_absolute_difference_as_percent_of_the_mean_size": 56.6, "mean_absolute_difference_in_changes_between_members_as_percent_of_their_mean_size": 75.0}}}]}